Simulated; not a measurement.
{"formula": "SrLa2P", "space_group": "R3m", "property": "plasma frequency and Fermi velocity", "method": {"name": "r²SCAN+rVV10", "program": "The DFT code and BoltzTraP2 26.3.1", "known_error": "In our tests on 28 metals, its plasma frequencies missed the measured ones by 13% in the median and were mostly too high, most of all in the magnets Fe and FeSn, at 1.7 and 2.6 times the measured."}, "notes": ["BoltzTraP2 interpolated the bands from 169 irreducible k-points. The sums over the Fermi surface are at 300 K, without spin–orbit coupling. The plasma frequency is Drude's, unscreened. All electrons are taken to have one mean free path λ, which isn't calculated. Correlations that make electrons heavier are left out.", "These are the figures of the magnetic order that is given, and can change much with that order.", "The remaining notes are on the crystal's structure and ground state.", "r²SCAN+rVV10 can give a metal moments that are too large, or that the real one lacks, and can choose the wrong order."], "structure": {"cell": {"a": 4.165, "c": 31.12}, "sites": [["Sr", "3a", 0, 0, 0], ["La", "3a", 0, 0, 0.2191], ["La", "3a", 0, 0, 0.4463], ["P", "3a", 0, 0, 0.8325]], "relaxed_in": "r²SCAN+rVV10", "starting_structure": "a calculated one from the Alexandria database"}, "values": {"plasma_frequency_eV": 1.35, "rms_fermi_velocity_1e5_m_per_s": 3.0, "resistivity_times_mean_free_path_1e-16_ohm_m2": 83.4, "lowest_plasma_frequency_eV": 1.31, "highest_plasma_frequency_eV": 1.37, "resistivity_times_mean_free_path_along_best_axis_1e-16_ohm_m2": 82.3, "resistivity_times_mean_free_path_along_worst_axis_1e-16_ohm_m2": 83.9, "spin_polarisation_of_current_percent": -8}, "ground_state": {"method": "r²SCAN+rVV10", "program": "dft", "energy_above_hull_meV_per_atom": 55, "magnetic_order": "ferromagnetic"}, "notes_on_the_results": {"notes": ["The plasma frequency is 1.37 eV in the ab plane and 1.31 along c, with a root mean square of 1.35.", "The resistivity times λ is 83.9 × 10⁻¹⁶ Ω m² in the ab plane and 82.3 along c, with a harmonic mean of 83.4.", "The mean plasma frequency is 0.92 eV for the majority spin and 0.99 eV for the minority spin, which add in squares. In these sums the two spins have 0.10 and 0.20 states per eV and atom, with root-mean-square velocities of 3.53 and 2.70 × 10⁵ m/s. With one relaxation time, the current's spin polarisation is 8%, in favour of the minority spin."]}, "run_times": {"this_property": ["r²SCAN+rVV10 single point with band energies, 3 runs (4 atoms, 1,728 k-points, spin-polarised): from 29 s (bands at 66 k-points) to 48 s (bands at 320 k-points) on 16 vCPUs (AMD EPYC), summing to 1.9 min.", "BoltzTraP2, band interpolation and Boltzmann transport, 2 runs (4 atoms, 7 bands): 4 s (66 irreducible k-points) and 4 s (169 irreducible k-points) on 4 vCPUs (AMD EPYC).", "Together these used 31 vCPU-minutes."]}}